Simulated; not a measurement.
{"material": "A free film of antipolar orthorhombic (Pbca) ZrO2 with (001) faces, 6 layers of cations thick, with its lattice free, bare", "series": ["A free film of antipolar orthorhombic (Pbca) ZrO2 with (001) faces, 6 layers of cations thick, bare. What changes is the strain.", "A free film of ZrO2 with faces that come from the fluorite cube's {100}, 6 layers of cations thick, with its lattice free, bare. What changes is the phase and its face.", "A free film of a compound in the phase antipolar orthorhombic (Pbca) with (001) faces, 6 layers of cations thick, with its lattice free, bare. What changes is the compound."], "method": "Plane-wave PAW DFT in VASP 6.6.1, with static nuclei and a 600 eV cutoff, on a neutral periodic film of Zr24O48 with 14 Å of vacuum and a dipole correction. It was cut from the crystal's r²SCAN+rVV10 structure (indexed on a cell of 10.068, 5.263 and 5.085 Å at 90.0°, 90.0° and 90.0°), with a face of 5.263 × 10.068 Å at 90.0°. Energies are on a 2×1 k-mesh that is shifted off Γ. Levels are on a 2×2 one with Γ, which can miss a band's edge, and so are HSE06's energies, as differences from r²SCAN+rVV10's. One-shot HSE06 is HSE06's energy and levels on r²SCAN+rVV10's orbitals, without self-consistency. There is no vibrational energy, substrate or electrode. It began as the film that was found at that lattice with the help of the learned potential PET-MAD, whose search is in its own record, and r²SCAN+rVV10 then relaxed its atoms and its face's cell, with steps from PET-MAD. Areas are those before that, and its bonds are compared with the crystal's with that strain undone. Every atom was free, with no symmetry. The other functionals' values are single points on that structure and on its crystal's. By our own marks, a film keeps its phase if at most a twentieth of its middle layers' bonds break, as few are new, and as vectors they lie within 0.35 Å of the crystal's on average. A bond that moves by over 1.2 Å counts as broken.", "known_errors": ["r²SCAN+rVV10's bare surface energies, as means over Wulff shapes, against 17 measured on oxides, nearly all by calorimetry on powders: 28% off on average (our mark is 25%), and 7 are too large in size; the changes between them are 79% off (mark 50%), and 37 of 49 go the right way. This missed our marks. The measurements disagree too: monoclinic ZrO2 has 3.45 J/m² by its heat of solution (Radha et al., 2009), and 1.93 by that of adsorbing water (Drazin and Castro, 2015).", "r²SCAN+rVV10's shifts of the outer atoms, against 18 from diffraction on TiO2, Al2O3, MgO and ZnO: 64% off on average (our mark is 40%), and 12 are too large in size; 16 of 18 have the right sign. This missed our marks.", "The crystals' ionisation energies in HSE06, one-shot or self-consistent, against 9 from photoemission on oxides and GaN: 7% off on average (our mark is 10%), and 3 are too large in size; the changes between them are 71% off (mark 50%), and 24 of 27 go the right way. This missed our marks.", "A search with twice the effort, from another seed, found a lower form, by over 0.02 J/m², in 0 of 40 bare films that keep their phase. The largest gain was 0.00 J/m², or 0% of their mean surface energy.", "The records give the forms so found, but a film with no such start may have missed as much.", "In PBEsol, Quantum ESPRESSO's energies for each area differ from VASP's by 1.1% on average, in 82 of our bare films.", "On average over the 319 of our bare ZrO2 films that had both, one-shot HSE06 differs from self-consistent HSE06 by 0.2% in the energy for each area, +0.05 eV (+0.6%) in the ionisation energy and +0.12 eV (+2.4%) in the gap."], "doubts": ["It was cut through a plane of cations, which left at least one face grooved or stepped, with its outer plane only partly filled. Its layers here are equal groups of cations in order of their heights as cut, and one may span two planes.", "Some of these results are doubtful; see the notes after them."], "thickness_at_the_crystal's_density_nm": 1.53, "r²SCAN+rVV10_phase": "Of the 100 bonds that its middle has as cut, it has broken 0, and it has made 0 new. As vectors they lie 0.07 Å from the crystal's. The coordination there is 6.8. So it keeps its phase.", "energies": {"about": "The film's energy over that of its crystal, for the area of its two faces, so it's their mean.", "surface_energy_J_per_m2": {"r²SCAN+rVV10": 1.962, "r²SCAN": 1.7, "PBEsol": 1.557, "LDA": 1.803, "one-shot HSE06": 1.569, "spread_as_percent_of_the_main_value": 21}, "the_compound's_usual_phase": "monoclinic (P2₁/c)", "the_film's_energy_over_that_phase's_crystal_meV_per_cation": {"r²SCAN+rVV10": 561.8, "r²SCAN": 508.4, "PBEsol": 470.2, "LDA": 523.5, "one-shot HSE06": 486.8}, "its_own_crystal's_part_of_that_meV_per_cation": {"r²SCAN+rVV10": 21.0, "r²SCAN": 39.8, "PBEsol": 41.0, "LDA": 26.4, "one-shot HSE06": 54.5}}, "r²SCAN+rVV10_stress": {"principal_strains_percent": [0.64, -0.92], "energy_gained_by_freeing_the_lattice_meV_per_cation": 2.3}, "levels_eV": {"the_top's_vacuum_over_the_bottom's": {"r²SCAN+rVV10": 0.0, "r²SCAN": 0.0, "PBEsol": 0.0, "LDA": 0.0}, "about_the_edges": "Against the vacuum beside each face. The film's own edges are its last filled and first empty levels, wherever in the film they lie. The crystal's edges are those of the bulk, placed by the mean potential at the middle layers' cations, so they leave out surface states and confinement.", "the_film's_own_edges": {"r²SCAN+rVV10": {"top": {"ionisation_energy": 7.16, "electron_affinity": 3.39}, "bottom": {"ionisation_energy": 7.16, "electron_affinity": 3.39}, "gap": 3.77}, "one-shot HSE06": {"top": {"ionisation_energy": 7.91, "electron_affinity": 2.98}, "bottom": {"ionisation_energy": 7.91, "electron_affinity": 2.97}, "gap": 4.93}}, "the_crystal's_edges": {"r²SCAN+rVV10": {"top": {"ionisation_energy": 7.68, "electron_affinity": 3.33}, "bottom": {"ionisation_energy": 7.68, "electron_affinity": 3.33}, "gap": 4.36}, "one-shot HSE06": {"top": {"ionisation_energy": 8.43, "electron_affinity": 2.86}, "bottom": {"ionisation_energy": 8.43, "electron_affinity": 2.86}, "gap": 5.57}}}, "r²SCAN+rVV10_structure": {"about": "Coordinations are Hoppe's effective ones, with their weighted bond lengths. An anion's charge is Bader's, with its hydrogens'. A face's anions are those down to 1.2 Å under its outer layer of cations.", "space_group_within_0.05_A": "Pca2_1", "its_cut_leaves_two_like_faces": true, "the_crystal": {"coordination": 6.8, "bond_A": 2.151, "bader_charge_e": 2.68, "anions": ["8 O on 3 cations at 2.12 Å, -1.33 e", "8 O on 4 cations at 2.19 Å, -1.35 e"]}, "layers_of_cations_from_the_top": {"coordination": [5.6, 6.6, 6.8, 6.8, 6.6, 5.6], "bond_A": [2.093, 2.146, 2.149, 2.149, 2.146, 2.093], "bader_charge_e": [2.6, 2.66, 2.68, 2.68, 2.66, 2.6]}, "each_face's_anions_and_any_foreign_ones_inside": {"top": ["2 O on 2 cations at 1.98 Å, -1.22 e", "4 O on 3 cations at 2.13 Å, -1.30 e", "2 O on 4 cations at 2.20 Å, -1.34 e"], "bottom": ["2 O on 2 cations at 1.98 Å, -1.22 e", "4 O on 3 cations at 2.13 Å, -1.30 e", "2 O on 4 cations at 2.20 Å, -1.34 e"]}, "cell_A": [[5.296, 0.0, 0.0], [0.0, 9.976, 0.0], [0.0, 0.0, 30.5]], "fractional_positions": {"O": "0.7911 0.7909 0.7698; 0.2912 0.7090 0.7698; 0.7362 0.5008 0.7112; 0.2361 0.9991 0.7111; 0.2155 0.4855 0.7079; 0.7154 0.0143 0.7078; 0.7036 0.7547 0.6883; 0.2036 0.7451 0.6883; 0.6186 0.2929 0.6496; 0.1185 0.2070 0.6495; 0.7730 0.5234 0.6255; 0.2730 0.9765 0.6255; 0.2455 0.4744 0.6242; 0.7454 0.0255 0.6242; 0.8904 0.7944 0.6027; 0.3905 0.7054 0.6026; 0.3867 0.2086 0.5646; 0.8867 0.2913 0.5646; 0.7503 0.5234 0.5421; 0.2503 0.9765 0.5421; 0.2745 0.4761 0.5412; 0.7745 0.0238 0.5412; 0.1354 0.7090 0.5189; 0.6354 0.7909 0.5189; 0.6354 0.2910 0.4811; 0.1354 0.2090 0.4811; 0.7745 0.5239 0.4588; 0.2745 0.9761 0.4588; 0.2502 0.4765 0.4579; 0.7503 0.0234 0.4579; 0.8867 0.7914 0.4354; 0.3867 0.7086 0.4354; 0.3904 0.2055 0.3974; 0.8903 0.2945 0.3973; 0.7454 0.5256 0.3758; 0.2454 0.9744 0.3758; 0.2729 0.4765 0.3745; 0.7729 0.0234 0.3745; 0.1185 0.7071 0.3505; 0.6185 0.7930 0.3504; 0.2035 0.2452 0.3117; 0.7035 0.2548 0.3117; 0.7153 0.5144 0.2922; 0.2154 0.9856 0.2921; 0.2360 0.4992 0.2889; 0.7361 0.0009 0.2888; 0.7910 0.2909 0.2302; 0.2910 0.2091 0.2302", "Zr": "0.9815 0.6530 0.7376; 0.4815 0.8469 0.7376; 0.4729 0.5875 0.6698; 0.9729 0.9123 0.6698; 0.9704 0.3895 0.6665; 0.4703 0.1104 0.6665; 0.5452 0.3843 0.5838; 0.0452 0.1157 0.5838; 0.0471 0.6216 0.5825; 0.5471 0.8783 0.5825; 0.9784 0.3866 0.5008; 0.4783 0.1133 0.5008; 0.4783 0.6133 0.4992; 0.9784 0.8866 0.4992; 0.5471 0.3784 0.4175; 0.0471 0.1216 0.4175; 0.0452 0.6157 0.4162; 0.5452 0.8843 0.4162; 0.4702 0.6104 0.3335; 0.9703 0.8896 0.3335; 0.9728 0.4124 0.3302; 0.4728 0.0876 0.3302; 0.9814 0.1531 0.2624; 0.4813 0.3470 0.2624"}}, "notes_on_the_results": {"doubts": ["It isn't the lowest form, as even at the crystal's own lattice a film that we count as having left this phase lies 0.15 J/m² lower in r²SCAN+rVV10."]}, "run_times": ["a crystal's r²SCAN+rVV10 relaxation in VASP, with steps from PET-MAD, 2 runs (12 to 24 atoms): 274 to 554 s each on 16 vCPUs (AMD EPYC).", "a search of the faces with the learned potential PET-MAD, 6 runs (72 atoms): 166 to 593 s each on 16 vCPUs (AMD EPYC, Intel Xeon).", "a film's r²SCAN+rVV10 relaxation in VASP, with steps from PET-MAD, 8 runs (72 atoms): 1,076 to 1,718 s each on 16 vCPUs (AMD EPYC, Intel Xeon).", "relaxations with the learned potential PET-MAD, 4 runs (72 atoms): 52 to 106 s each on 8 vCPUs (AMD EPYC, Intel Xeon).", "a film's single points in VASP, in r²SCAN+rVV10, r²SCAN, PBEsol and the LDA, with Bader's charges by critic2 (72 atoms): 1,447 s on 16 vCPUs (Intel Xeon).", "a film's one-shot HSE06 single point in VASP, after one in r²SCAN+rVV10 (72 atoms): 1,582 s on 32 vCPUs (Intel Xeon).", "a crystal's single points in VASP, in r²SCAN+rVV10, r²SCAN, PBEsol and the LDA, with Bader's charges by critic2 (24 atoms): 323 s on 8 vCPUs (Intel Xeon).", "a crystal's one-shot HSE06 single point in VASP, after one in r²SCAN+rVV10, 2 runs (24 atoms): 269 to 330 s each on 16 vCPUs (AMD EPYC).", "a crystal's single points in VASP, in r²SCAN+rVV10, r²SCAN, PBEsol and the LDA, with Bader's charges by critic2, 2 runs (12 to 24 atoms): 179 to 523 s each on 16 vCPUs (AMD EPYC).", "a crystal's one-shot HSE06 single point in VASP, after one in r²SCAN+rVV10 (12 atoms): 197 s on 8 vCPUs (AMD EPYC)."]}